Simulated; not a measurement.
{"material": "amorphous Nb₃₃Al₂₉Ti₂₀Ge₁₈ oxide", "nominal_atomic_percent": {"Al": 9.6, "Ge": 5.96, "Nb": 10.93, "O": 66.89, "Ti": 6.62}, "how_its_cells_were_made": "The learned potential PET-MAD-S 1.6 cooled 6 melts of about 100 atoms (starting temperature 3700 to 4100 K) at 81 to 90 K/ps, with its pressure corrected to DFT's, to 45% of their starting temperature, and then to 300 K in a few ps. VASP, in r²SCAN+rVV10 without spin, then relaxed each glass's atoms and volume at 0 K. Springs kept the hot anions from pairing. So fast a quench leaves more disorder than a real glass has, and the composition may really crystallise or unmix.", "cell": "Number 2 of 6. One cell's values scatter about the glass's.", "atoms_in_the_cell": {"Al": 10, "Ge": 6, "Nb": 10, "O": 64, "Ti": 6}, "structure": {"method": "A learned potential's quench, last relaxed in r²SCAN+rVV10 by our DFT code.", "cubic_cell_side_angstrom": 10.517, "positions_angstrom": {"Al": [[8.6, 6.0, 2.96], [4.21, 5.63, 1.37], [8.04, 8.97, 9.75], [8.59, 8.96, 2.68], [2.47, 9.86, 5.02], [4.7, 9.08, 9.2], [7.35, 7.36, 4.91], [2.55, 9.33, 0.42], [8.55, 1.05, 4.84], [5.89, 0.97, 7.17]], "Ge": [[3.59, 2.74, 10.41], [1.84, 10.06, 7.84], [7.22, 5.18, 0.19], [0.73, 5.14, 7.84], [3.18, 6.94, 3.65], [3.61, 6.09, 8.78]], "Nb": [[0.68, 0.88, 2.44], [6.19, 3.06, 4.8], [0.04, 6.81, 0.44], [1.27, 2.1, 5.18], [6.55, 5.26, 7.36], [7.7, 1.76, 10.04], [9.53, 9.07, 6.7], [0.43, 2.29, 9.77], [5.92, 8.27, 1.35], [4.74, 8.43, 6.28]], "O": [[9.18, 0.3, 6.36], [0.43, 6.03, 9.29], [10.19, 1.25, 4.14], [7.07, 1.36, 1.33], [8.56, 5.53, 1.23], [2.41, 8.6, 3.56], [6.49, 6.91, 6.53], [0.82, 3.48, 8.34], [10.3, 3.0, 5.89], [5.41, 1.64, 3.57], [9.77, 7.35, 2.55], [3.06, 5.32, 2.8], [9.05, 8.01, 5.11], [9.89, 4.84, 3.69], [0.9, 0.77, 8.94], [10.31, 9.66, 2.67], [2.48, 5.5, 7.56], [3.23, 6.04, 10.42], [7.7, 9.06, 1.16], [5.46, 9.65, 2.53], [6.51, 1.74, 8.61], [2.85, 8.98, 6.64], [8.53, 0.16, 9.75], [7.82, 5.65, 4.58], [7.62, 3.96, 6.62], [2.49, 3.45, 5.78], [6.8, 3.52, 0.36], [7.45, 5.54, 9.0], [5.96, 3.91, 3.18], [4.37, 7.57, 8.21], [1.35, 2.95, 3.29], [4.21, 8.76, 0.42], [6.81, 1.06, 5.63], [1.38, 8.04, 0.65], [4.52, 7.14, 2.43], [9.1, 2.91, 9.57], [1.99, 0.15, 1.34], [2.96, 9.78, 9.2], [7.87, 10.32, 3.69], [4.38, 3.89, 0.99], [2.11, 0.74, 3.96], [10.1, 5.52, 6.59], [0.7, 9.22, 5.26], [1.89, 0.75, 6.48], [4.56, 1.46, 0.6], [8.07, 2.81, 4.46], [0.67, 5.17, 1.38], [0.5, 8.92, 7.89], [4.8, 2.13, 6.36], [9.2, 7.75, 10.24], [1.91, 2.86, 0.31], [4.08, 7.05, 5.18], [1.39, 6.44, 4.12], [6.29, 8.65, 9.87], [6.36, 8.84, 5.22], [7.33, 7.55, 3.07], [4.88, 4.89, 8.32], [4.31, 9.96, 5.04], [5.27, 9.91, 7.67], [10.23, 1.72, 1.1], [8.26, 8.66, 7.95], [5.23, 4.47, 5.91], [5.9, 6.21, 0.74], [3.55, 2.75, 8.66]], "Ti": [[3.85, 3.55, 7.0], [1.18, 4.75, 2.99], [0.52, 8.14, 3.85], [5.7, 2.46, 1.77], [5.96, 10.39, 4.08], [9.18, 4.37, 5.37]]}}, "density": {"method": "The volume that VASP's r²SCAN+rVV10 gave after the learned potential's quench.", "known_error": "It was 4% from the measured density (root mean square) in 45 oxide glasses and dense films.", "g_per_cm3": 4.21}, "thermal_conductivity": {"method": "Calculated by the harmonic theory of Allen and Feldman, in r²SCAN+rVV10 without spin, by our plane-wave PAW DFT code. That relaxed the cell's atoms again at its volume, to 0.003 eV/Å, and found its force constants by perturbation theory, at 500 eV and Γ. They were interpolated to 4×4×4 wavevectors, with the long-ranged forces of the Born charges. A mode's diffusivity sums its couplings to the others by the heat flux, and we gave that sum's delta function a Gaussian's standard deviation of 1.4 meV, which is four spacings of the lower half of the modes. The modes have Bose–Einstein statistics, and the structure is frozen at every temperature. Anharmonicity, the long free paths of sound waves, any electrons' heat and a film's interfaces are left out.", "known_error": "It usually reads low, and it failed its check on films. For about 55 bulk oxide glasses at room temperature, it gave a median 0.8 of the measured value, and 0.65 to 1.1 for eight in ten. About a quarter of those were measured as diffusivities, which we multiplied by our own heat capacities. For 19 oxide and nitride films the median was 0.8 too, but that range was 0.5 to 1.6, and it predicted the changes between one laboratory's films no better than assuming none. In–Zn and In–Ga–Zn oxides read 0.45 to 0.75, and no oxide of Hf or Zr could be checked. Other temperatures are nearly unchecked, and the cold values can be much lower still, as Si₃N₄'s was at 100 K.", "at_300_k_w_per_m_k": 0.929, "along_x_y_and_z_at_300_k_w_per_m_k": [0.98, 0.813, 0.994], "by_temperature_w_per_m_k": {"100 K": 0.43, "150 K": 0.614, "200 K": 0.751, "250 K": 0.853, "300 K": 0.929, "400 K": 1.03, "500 K": 1.09, "600 K": 1.12}}, "dielectric_response": {"method": "Perturbation theory in r²SCAN+rVV10 by our DFT code, on a shifted 2×2×2 mesh, with the ions' part from the harmonic modes at Γ. One soft mode can dominate that part in a cell.", "known_error": "These weren't themselves checked against measurements. In 356 oxide cells both constants were a median 2% above those of a method in VASP, whose static constant erred by about 25% against measured oxides. That one was 1.6 to 1.8 times too high for five of nine films with much La or Zr, and only 0.4 to 0.6 of the four highest measured constants, those of Nb₂O₅, SrTa₂O₆, LaLuO₃ and a bismuth borate.", "electronic_dielectric_constant": 4.05, "static_dielectric_constant": 13.7, "mean_born_charges_e": {"Al": 3.19, "Ge": 4.0, "Nb": 5.57, "O": -2.19, "Ti": 4.78}}, "run_times": ["r²SCAN+rVV10 relaxation, perturbation theory with a field and Allen–Feldman sums in our DFT code (96 atoms): 463 s on 16 vCPUs (AMD EPYC)."]}